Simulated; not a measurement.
{"formula": "CeCoOs", "space_group": "Imma", "property": "Bader charges", "method": {"name": "r²SCAN, with Bader's analysis of the density", "program": "our DFT code", "known_error": "In our tests on over 100 crystals, our DFT code's and VASP's mean charges of an element differed by 0.01 e in the median, and by about 0.3 e at most, in perchlorates, where our DFT code's match a calculation with all the electrons."}, "notes": ["A Bader charge is not an oxidation state: in a salt it's usually smaller, and in an alloy it also counts how the atoms share the space.", "Our own script averages the atoms' charges, and gives any maximum of the density on a bond between two like atoms of a non-metal or metalloid to those atoms.", "Electrons between the atoms, as in an electride, count as an atom's unless the density has a maximum there.", "The values leave out spin–orbit coupling.", "The remaining notes are on the crystal's structure and ground state.", "r²SCAN leaves the 4f electron of trivalent Ce at the Fermi level, which can make an insulator a metal. A partly filled 4f shell has several states in r²SCAN, and a calculation can end in one that is up to 0.1 eV per atom above the lowest. r²SCAN puts the magnetic metals Cr, Fe and Co too low in energy beside many of their compounds, so one that has been made can seem unstable, most of all where that element is among its competing phases.", "r²SCAN can give a metal moments that are too large, or that the real one lacks, and can choose the wrong order."], "values": {"mean_charges_e": {"Ce": 1.24, "Co": -0.25, "Os": -0.99}, "mean_basin_volumes_Å3": {"Ce": 17.9, "Co": 13.4, "Os": 19.4}}, "structure": {"cell": {"a": 5.167, "b": 5.158, "c": 7.611}, "sites": [["Ce", "4e", 0, 0.25, 0.621], ["Co", "4a", 0, 0, 0], ["Os", "4c", 0.25, 0.25, 0.25]], "relaxed_in": "r²SCAN", "starting_structure": "a calculated one from the Alexandria database"}, "ground_state": {"method": "r²SCAN", "program": "our DFT code", "energy_above_hull_meV_per_atom": 18, "magnetic_order": "ferrimagnetic"}, "run_times": {"this_property": ["Our DFT code, r²SCAN single point with Bader charges (6 atoms, 10×10×10 k-mesh, spin-polarised): 41 s on 16 vCPUs (Intel Xeon)."]}}